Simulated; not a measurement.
{"formula": "Rb3Cu2ZnF9", "space_group": "P-3m1", "property": "magnetic ground state among collinear orders", "method": {"name": "r²SCAN", "program": "dft", "known_error": "On oxides and halides that come out as metals without a U in our tests, it told rightly whether a magnet has a net moment or is an antiferromagnet in 25 of 44, and gave moments to 32 of 38 that have no magnetic order. Its competing phases and elements may have used any of our builds. Put on one zero, their energies agreed within 0.13 meV per atom in nine of ten, but about one magnetic run in fifty ended in another state."}, "notes": ["The moments are spins alone, and a site's is that within a sphere whose radius is about 0.4 of its atom's shortest bond.", "A label such as F1 counts that element's sites, in the structure's order.", "Without a U, r²SCAN can turn an insulating oxide or halide with moments into a metal.", "r²SCAN can give a metal moments that are too large, or that the real one lacks, and can choose the wrong order."], "caution": "Some of these results are doubtful; see the notes after them.", "structure": {"cell": {"a": 5.778, "c": 7.074}, "sites": [["Rb", "1a", 0, 0, 0], ["Rb", "2d", "1/3", "2/3", 0.3347], ["Cu", "2d", "1/3", "2/3", 0.8365], ["Zn", "1b", 0, 0, 0.5], ["F", "3e", 0.5, 0, 0], ["F", "6i", 0.1667, 0.8333, 0.668]], "relaxed_in": "r²SCAN", "starting_structure": "a calculated one from the Alexandria database"}, "values": {"magnetic_order": "ferromagnetic", "kind_of_order_is_decided_in_this_method": false, "net_moment_μB_per_formula_unit": 2.0, "magnetisation_T": 0.11, "site_moments_μB": {"Cu": 0.76, "F1": 0.09, "F2": 0.03}, "spin_polarisation_at_fermi_level_percent": -100, "whole_band_gap_of_the_insulating_spin_eV": 4.5, "list_of_orders": [{"order": "parallel spins", "energy_meV_per_magnetic_atom": 0}, {"order": "spins opposed in none of the Cu–Cu pairs at 4.06 Å and all at 5.81 Å", "energy_meV_per_magnetic_atom": 1.4}, {"order": "spins opposed in 1/6 of the Cu–Cu pairs at 4.06 Å and 1/3 at 5.81 Å", "energy_meV_per_magnetic_atom": 18.0}, {"order": "spins opposed in 1/3 of the Cu–Cu pairs at 4.06 Å and 1/3 at 5.81 Å", "energy_meV_per_magnetic_atom": 24}, {"order": "spins opposed in all of the Cu–Cu pairs at 4.06 Å and none at 5.81 Å", "energy_meV_per_magnetic_atom": 143}]}, "ground_state": {"method": "r²SCAN", "program": "dft", "energy_above_hull_meV_per_atom": 32}, "notes_on_the_results": {"notes": ["By their coarse meshes of k-points, the list's energies can be several meV off.", "The polarisation is averaged over about 0.1 eV, and is negative since it favours the minority spin.", "The magnetic order is undecided, since the lowest states are too close to rank with confidence. One of them has opposed spins and no net moment, and the values are for another. The pairs that F bridges at over 140° are Cu–F–Cu at 4.06 Å (180°).", "This is the lowest state found from ten collinear starts. The list's distances and energies, per Cu, are from rougher runs with fewer k-points, on the structure relaxed from parallel spins. With the full k-points, and relaxed only where that promised a gain, the best other state lies 2.2 meV per Cu higher. The list leaves out further states, from +26 up.", "The Cu ions lie on a symmetry axis and, by a rough count from the net moment, may have their d level partly filled, and no run started from a Jahn–Teller distortion that alternates from ion to ion. So r²SCAN could have missed a gap that needs such a distortion, or an order of the orbitals or charges.", "It is a half-metal, with its gap in the majority spin."]}}